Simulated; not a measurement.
{"formula": "Ca3Cr2Si3O12", "space_group": "Ia-3d", "property": "the elastic constants, and the bulk, shear and Young's moduli, in a hybrid", "method": {"name": "small strains in a hybrid, starting from the crystal as relaxed in PBE0", "program": "dft", "run_in": "PBE0", "as_run": ["The DFT code strained the relaxed crystal in PBE0. Its stresses aren't corrected for its coarse k-mesh, since we make no such correction for a magnetic insulator."], "in_general": "The crystal is strained slightly along each independent direction, in the hybrid that relaxed it and its own magnetic order. Each cell's atoms are relaxed on a coarse k-mesh, and r²SCAN's change of stress on a fine one corrects for that, except in a magnetic or correlated insulator, or where a strain nearly closes r²SCAN's gap. The moduli are Hill's means at 0 K. The DFT code relaxes the crystal and each strained cell's atoms, and gives the stresses. Our own scripts combine them and fit the constants."}, "notes": ["The DFT code strained the relaxed crystal in PBE0. Its stresses aren't corrected for its coarse k-mesh, since we make no such correction for a magnetic insulator."], "values": {"bulk_modulus_in_GPa": 160, "shear_modulus_in_GPa": 96, "Young's_modulus_in_GPa": 241}, "structure": {"cell": {"a": 11.999}, "sites": [["Ca", "24c", 0.125, 0, 0.25], ["Cr", "16a", 0, 0, 0], ["Si", "24d", 0.375, 0, 0.25], ["O", "96h", 0.0391, 0.0471, 0.6543]], "relaxed_in": "PBE0", "starting_structure": "a measured one from the Crystallography Open Database"}, "notes_on_the_results": {"notes": ["Elastic constants in GPa (atoms relaxed under strains of about 1%): C₁₁ = 310, C₁₂ = 85.3, C₄₄ = 87.0.", "A polycrystal, by Hill's mean: bulk modulus 160 GPa, shear modulus 96.4 GPa, Young's modulus 241 GPa, Poisson's ratio 0.25."]}, "run_times": {"this_calculation": ["PBE0 relaxation in a fixed cell for the elastic constants, 3 runs (80 atoms, 2 k-points, spin-polarised): from 84 s (3 steps) to 99 s (5 steps) on 16 vCPUs (AMD EPYC), summing to 4.5 min."]}}